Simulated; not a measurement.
{"formula": "Ca3Ga2N4", "space_group": "C2/c", "property": "lattice thermal conductivity", "of": {"temperature_K": 300}, "method": {"name": "the phonons' Boltzmann equation with three-phonon, four-phonon and isotope scattering, and wave-like tunnelling between branches, on forces from r²SCAN", "program": "The DFT code, phono3py 4.13 and FourPhonon 1.3, with our own scripts for the force constants", "known_error": "In our test of r²SCAN near 300 K on 44 crystals that are bonded in three dimensions, it lay typically 13% above single crystals' measured values and 50% above polycrystals', and one in ten was off by a factor of 2."}, "notes": ["The conductivity is a mean over directions, for the perfect lattice as it is at 0 K, whether or not that survives to this temperature.", "The force constants were fitted to the forces in 78 randomly displaced supercells, with Born charges found by perturbation theory with r²SCAN.", "The strongest bonds set the cubic forces' share, which says little of a loosely held atom.", "The carriers' medians are weighted by the heat that each mode carries, and that of the free path needn't be the product of the other two. These medians follow whichever modes still carry the heat, so more scattering can raise them.", "Branches are counted from the lowest at each wavevector.", "The phonons' mesh has 350 wavevectors, and a listed mode's share of the heat is that of all its equivalent wavevectors together. The modes nearest Γ also stand for the longer waves that the mesh misses, so their shares, and those of the lowest frequencies, depend on the mesh.", "Tunnelling between branches is in the conductivity, and is left out of the shares of the heat and of the medians.", "The grains' walls are taken to scatter every phonon. The values by axis within one grain have the bulk crystal's tunnelling.", "An element's sites are numbered in the order in which the structure lists them.", "Wavevectors q are in the reciprocal axes of the conventional cell.", "The remaining notes are on the crystal's structure and ground state.", "The gap in r²SCAN is typically 20 to 30% too narrow, by our tests."], "structure": {"cell": {"a": 10.628, "b": 8.321, "c": 5.553, "beta": 91.19}, "sites": [["Ca", "4e", 0, 0.1016, 0.25], ["Ca", "8f", 0.1163, 0.3647, 0.5449], ["Ga", "8f", 0.203, 0.1192, 0.9054], ["N", "8f", 0.1178, 0.325, 0.0185], ["N", "8f", 0.158, 0.0812, 0.568]], "relaxed_in": "r²SCAN", "starting_structure": "a measured one from the Crystallography Open Database"}, "values": {"conductivity_W_per_m_K": 4.7, "conductivity_by_axis_W_per_m_K": {"a": 4.5, "b": 4.4, "c": 5.3}, "principal_conductivities_W_per_m_K": [4.1, 4.4, 5.7], "isotopically_pure_conductivity_W_per_m_K": 4.8, "conductivity_in_100_nm_grains_W_per_m_K": 3.4, "conductivity_by_axis_within_one_100_nm_grain_W_per_m_K": {"a": 3.2, "b": 3.1, "c": 3.8}, "frequency_below_which_heat_is_carried_in_100_nm_grains_cm-1": {"50%": 83, "90%": 258}, "percent_of_heat_by_the_lowest_three_branches_in_100_nm_grains": 62, "lattice_thermal_diffusivity_mm2_per_s": 1.9, "isochoric_heat_capacity_MJ_per_m3_K": 2.44, "heat_carriers": {"median_free_path_nm": 41, "median_speed_km_per_s": 4.1, "median_lifetime_ps": 8.4, "percent_of_heat_capacity_that_carries_half_the_heat": 0.47}, "frequency_below_which_heat_is_carried_cm-1": {"50%": 71, "90%": 212}, "percent_of_heat_by_frequency_cm-1": {"0 to 50": 29, "50 to 100": 43, "100 to 150": 11, "150 to 200": 7, "200 to 250": 4, "250 to 300": 2, "over 300": 5}, "percent_of_heat_by_branch": {"1": 18, "2": 31, "3": 24, "4": 2, "5": 2, "6": 2, "7 to 54": 21}, "modes_that_carry_the_most_heat": [{"branch": 2, "at": "q = (0, 1/5, 0)", "equivalent_wavevectors": 2, "frequency_cm-1": 40, "speed_km_per_s": 4.8, "lifetime_ps": 41, "percent_of_heat": 4.4}, {"branch": 3, "at": "q = (0, 0, 1/7)", "equivalent_wavevectors": 2, "frequency_cm-1": 55, "speed_km_per_s": 6.1, "lifetime_ps": 20, "percent_of_heat": 3.6}, {"branch": 2, "at": "q = (1/5, 0, 0)", "equivalent_wavevectors": 2, "frequency_cm-1": 27, "speed_km_per_s": 4.5, "lifetime_ps": 55, "percent_of_heat": 3.6}, {"branch": 3, "at": "q = (0, 1/5, 0)", "equivalent_wavevectors": 2, "frequency_cm-1": 57, "speed_km_per_s": 6.8, "lifetime_ps": 15, "percent_of_heat": 3.1}, {"branch": 3, "at": "q = (1/5, 0, 0)", "equivalent_wavevectors": 2, "frequency_cm-1": 44, "speed_km_per_s": 6.8, "lifetime_ps": 21, "percent_of_heat": 3.0}, {"branch": 1, "at": "q = (0, 0, 1/7)", "equivalent_wavevectors": 2, "frequency_cm-1": 36, "speed_km_per_s": 4.5, "lifetime_ps": 30, "percent_of_heat": 2.9}, {"branch": 3, "at": "q = (1/5, 1/5, 0)", "equivalent_wavevectors": 4, "frequency_cm-1": 72, "speed_km_per_s": 6.6, "lifetime_ps": 8.5, "percent_of_heat": 2.7}, {"branch": 3, "at": "q = (0, 1/5, 1/7)", "equivalent_wavevectors": 4, "frequency_cm-1": 83, "speed_km_per_s": 6.9, "lifetime_ps": 6.6, "percent_of_heat": 2.4}], "heat_capacity_weighted_anharmonic_linewidth_percent_of_frequency": 2.3, "cubic_forces_at_classical_thermal_displacements_percent_of_harmonic": 16, "four_phonon_percent_of_heat_carrying_phonons_scattering": 10, "tunnelling_percent_of_conductivity": 11}, "ground_state": {"method": "r²SCAN", "program": "dft", "energy_above_hull_meV_per_atom": 0, "magnetic_order": "none"}, "notes_on_the_results": {"notes": ["The direction of the lowest principal value lies 30° from a.", "The conductivity would be 11% higher without four-phonon scattering, and unchanged in the relaxation-time approximation.", "Our own correction for the longest sound waves, which phono3py's mesh samples poorly, gives 17% of the conductivity.", "Tunnelling isn't calculated again for the mean values without four-phonon scattering, with one isotope of each element and in grains, but is held at 0.54 W/(m K).", "By the fitted force constants, the lowest optical mode at Γ is 117 cm⁻¹, moving the atoms mostly along c, with 96% of its kinetic energy on Ca (84% on Ca2 and 12% on Ca1); and the lowest mode of the waves that double the cell, at the zone-boundary point q = (1, 0, 0), is 76 cm⁻¹, with 57% of its kinetic energy on Ca (41% on Ca2 and 15% on Ca1) and 36% on Ga.", "A separate calculation of its harmonic spectrum, by frozen waves, found no imaginary mode at its own wavevectors."]}, "run_times": {"this_property": ["Drawing of randomly displaced supercells: 2 s on 4 vCPUs (AMD EPYC).", "r²SCAN single point, 70 runs: from 8 s (54 atoms, 2×2×2 k-mesh) to 28 s (90 atoms, 9 k-points) on 16 vCPUs, summing to 16 min.", "r²SCAN single point, 12 runs: from 17 s (54 atoms, 4 k-points) to 30 s (90 atoms, 2 k-points) on 4 vCPUs (AMD EPYC), summing to 4.7 min.", "r²SCAN DFPT permittivity and Born charges with their ground state (18 atoms, 72 k-points, further k-points of its own for the field's response): 46 s on 16 vCPUs (AMD EPYC).", "phono3py and FourPhonon, phonon Boltzmann transport with three-phonon scattering and randomly sampled four-phonon processes, after a fit of force constants to given forces (18 atoms, 350 three-phonon q-points): 5.4 min on 16 vCPUs (AMD EPYC).", "Together these used 6.2 vCPU-hours."]}}